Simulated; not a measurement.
{"defect": "interstitial Zn", "place": "4.7 Å into the amorphous InGa₃Zn₂O₈ from interface 2, amorphous InGa₃Zn₂O₈ over amorphous Al₂O₃", "stack": "amorphous Al₂O₃ on amorphous InGa₃Zn₂O₈", "series": ["interstitial Zn in a stack of amorphous Al₂O₃ on amorphous InGa₃Zn₂O₈, by its depth at interface 2, amorphous InGa₃Zn₂O₈ over amorphous Al₂O₃"], "model": "The clean cell has 270 atoms and is 11.0 × 11.0 Å in the plane. It repeats 14 Å of amorphous InGa₃Zn₂O₈ and 11 Å of amorphous Al₂O₃, with no vacuum. The periodic stack has 14 Å of amorphous InGa₃Zn₂O₈ and 11 Å of amorphous Al₂O₃, with two abrupt interfaces and no hydrogen. Both glasses were melted and quenched together, with walls to keep their cations from mixing, on the learned potential NEP89, and then annealed on the learned potential PET-MAD, while a restraint kept the layers from polarising along the normal. This one was chosen from 8 that r²SCAN relaxed, by their energies, gaps, built-in fields and odd coordinations. It was quenched as InGaZnO₄, and Ga then replaced half of the In, evenly in depth and on the sites with fewer neighbours. r²SCAN aged it by keeping whichever of 1022 local disturbances lowered it, and relaxed its atoms and its period at a fixed area. The glass rearranged on that replacement, with atoms moving by up to 2.2 Å, so a site may have other neighbours than in the InGaZnO₄ stack. It is one model of many possible local structures.", "method": "Plane-wave PAW DFT in our DFT code, with waves that fade out about a cutoff of 510 eV and end at 561, the one k-point (¼, ¼, ¼) and 0.01 eV of Gaussian smearing. The meta-GGA r²SCAN and the screened hybrid HSE06 each relaxed all the atoms, at a fixed lattice. The learned potential PET-MAD, which knows no charge, relaxed 82 starts near this site and proposed 32 forms. Rough neutral single points, and then the relaxed states' orbitals, suggested which charges could be stable with the Fermi level between about 0.0 and 4.5 eV on HSE06's scale below. No charge past ±4 was tried, nor past ±2 in a cell that differs from the clean one only by an O atom or an added H. r²SCAN relaxed the likeliest forms, and some that were built by rule, with the charge +2, +1 or 0. In each charge that it held, it also relaxed any new form among the lowest two that another learned potential found from those forms and 32 or more distortions. That search had two rounds, whose starts and forms are counted together, repeats included. The second had more and other distortions, and handed up to twice as many forms to r²SCAN. HSE06 relaxed the lowest of them and further starts, with the charge +2 or +1. Each charge's lowest state was then solved again, in every functional, with a free spin and a search for lower electronic states. A charge counts only if it stays at the defect. Its periodic images are removed by this study's own solution of Komsa and Pasquarello's model, with a Gaussian charge and a fitted dipole between layers of calculated permittivity, lined up at the far atoms. As a check, HSE06 relaxed each state again in a cell of twice the area, without that search. A layer's band edges are calculated apart, in the same functional on a k-mesh, and lined up by the potential at its inner atoms. They are the bulk material's, and lack a thin layer's confinement, though a monolayer's are those of the lone sheet. A crystal's have r²SCAN's shift from spin–orbit coupling, which nothing else has, and a glass's lie in the tails of its bands. No energy has vibrations or temperature.", "known_errors": "Against 10 measured levels of dangling bonds at Si and SiC under SiO₂, HSE06 was 0.58 eV off on average (28% of the gap). That failed our check, as it did no better between like cases than predicting no change. On Si its +1/0 levels were on average 0.31 eV too low (28%), and its 0/−1 levels 0.13 eV too high (12%). On SiC those of a C adatom over a second-layer C, which may not be the measured centre, were 2.01 eV too high (62%). Against 46 measured levels of main-group defects in bulk crystals, placed in the middle of such stacks' channels, HSE06 gave a value for 43, and was 0.13 eV off on average (7% of the gap). That missed our marks, but beat predicting no change between like cases. Against 24 measured levels of transition metals placed likewise, HSE06 was 0.18 eV off on average (13% of the gap). That passed our check. Against 9 measured levels in insulators, which are less surely assigned, HSE06 gave a value for 7, and was 0.54 eV off on average (8% of the insulator's calculated gap), mostly too low. That missed our marks, but beat predicting no change between like cases. Against 36 measured valence offsets at insulators, HSE06 was 0.73 eV off on average (36% of their size), mostly too low. That missed our marks, but beat predicting no change between like cases. HSE06's isotropic hyperfine couplings were a median of 22% from 9 measured ones. That missed our marks, but beat predicting no change between like cases. A 4×4 k-mesh moved r²SCAN's formation energies of seven defects by up to 0.03 eV (about 1%) in a stack on Si that is 12 Å wide, and a Si vacancy's by 0.18 eV (about 5%) in one of 11 Å. The search for forms had one round unless the method says two, and it can miss a lower one, above all in a glass. After one round, a harder search put some charge over 0.1 eV lower in r²SCAN in 18 of 70 random defects, by 0.55 eV on average (19% of those formation energies) and up to 1.3. After two, a third round did so in 8 of 50 others, by 0.47 eV on average (23% of those formation energies) and up to 1.0. A state with fewer than two unpaired electrons had our DFT code's light search for lower electronic states, and its standard one lowered none of 180 such states. In 139 defects, VASP's r²SCAN levels on the same structures differed by 0.02 eV on average (0.8% of the first layer's HSE06 gap).", "notes": ["In HSE06 these atoms have left their sites in the clean stack, by up to 2.1 Å: in charge +2, Zn48. The energies and levels of such a charge include that rearrangement.", "In HSE06's charge +2 the added atom has displaced one of the stack's own, which leaves Zn48 as the interstitial. ", "In HSE06's charge +2 the atoms that have moved or rebonded reach nearly or right across the cell, so that form may need its own periodic images. ", "None of the other charges that were tried gave HSE06 a deep level in that range. This cell can't show a shallow level.", "In HSE06 the valence band of amorphous Al₂O₃ reaches into the gap of amorphous InGa₃Zn₂O₈, to 0.38 eV, so a level or a Fermi level under that lies in that band."], "conventions": "Edges, levels and orbitals count from each functional's own valence edge of amorphous InGa₃Zn₂O₈, where that layer comes nearest to the defect. A formation energy has the Fermi level there, and exchanges atoms with hcp Zn. A solid element has its r²SCAN structure, a dense k-mesh, and no spin unless it's Cr, Mn, Fe, Co or Ni. A hybrid's energy for a metal is a doubtful zero, as the program often warned there of an unstable state, and its search lowered Co and Ni by 0.1 to 0.3 eV an atom. Atoms keep their numbers in the clean stack. The near atoms' places count from the defect's centre, with z across the layers. Each is at its periodic image nearest that, so a bond may cross the cell's edge. An IAO charge is an atom's charge in our DFT code's intrinsic atomic orbitals.", "band_edges_eV": {"HSE06": {"amorphous InGa₃Zn₂O₈": {"valence": 0.0, "conduction": 2.86}, "amorphous Al₂O₃": {"valence": 0.38, "conduction": 5.82}}, "HISS": {"amorphous InGa₃Zn₂O₈": {"valence": 0.0, "conduction": 3.81}, "amorphous Al₂O₃": {"valence": 0.34, "conduction": 6.85}}, "TASK": {"amorphous InGa₃Zn₂O₈": {"valence": 0.0, "conduction": 2.71}, "amorphous Al₂O₃": {"valence": 0.28, "conduction": 6.4}}, "r²SCAN": {"amorphous InGa₃Zn₂O₈": {"valence": 0.0, "conduction": 1.71}, "amorphous Al₂O₃": {"valence": 0.35, "conduction": 4.72}}}, "lowest held charges as the Fermi level rises through the gap of amorphous InGa₃Zn₂O₈": {"HSE06": ["+2"], "HISS": ["+2"], "TASK": ["+2"], "r²SCAN": ["+2"]}, "charge_states": [{"charge": "+2", "formation_energy_eV": {"HSE06": -5.63, "HISS": -6.96, "r²SCAN": -3.94}, "in_HSE06": {"net_spin_moment_mu_B": 0, "atoms": [{"atom": "Zn271", "bonds_angstrom": {"O93": 1.948, "O135": 2.03, "O67": 2.044, "O114": 2.092, "O76": 2.106}, "iao_charge": 1.55}, {"atom": "Ga32", "bonds_angstrom": {"O80": 1.853, "O257": 1.859, "O256": 1.875, "O209": 1.88}, "bond_angles_degrees": [81.7, 97.8, 103.7, 115.4, 118.7, 139.0], "iao_charge": 1.15, "iao_charge_in_the_clean_stack": 1.13}, {"atom": "O135", "bonds_angstrom": {"Al181": 1.813, "Ga5": 1.932, "Zn271": 2.03, "Ga34": 2.29}, "bond_angles_degrees": [83.1, 87.5, 90.6, 107.9, 126.4, 142.8], "iao_charge": -0.91, "iao_charge_in_the_clean_stack": -0.84}, {"atom": "Zn46", "bonds_angstrom": {"O92": 1.962, "O65": 1.978, "O77": 1.997, "O128": 2.034}, "bond_angles_degrees": [81.8, 87.4, 108.9, 114.1, 117.9, 148.7], "iao_charge": 1.54, "iao_charge_in_the_clean_stack": 1.54}, {"atom": "O114", "bonds_angstrom": {"Al181": 1.796, "Ga28": 1.821, "Zn271": 2.092}, "bond_angles_degrees": [86.0, 88.8, 151.4], "iao_charge": -0.94, "iao_charge_in_the_clean_stack": -0.95}, {"atom": "Zn48", "bonds_angstrom": {"O247": 1.838, "O265": 1.916, "O67": 1.924}, "bond_angles_degrees": [115.1, 115.1, 119.6], "iao_charge": 1.51, "iao_charge_in_the_clean_stack": 1.52}, {"atom": "O76", "bonds_angstrom": {"Ga20": 1.858, "Ga28": 1.957, "Zn271": 2.106, "In26": 2.215}, "bond_angles_degrees": [84.9, 91.9, 103.5, 104.9, 126.2, 137.9], "iao_charge": -0.88, "iao_charge_in_the_clean_stack": -0.86}, {"atom": "O93", "bonds_angstrom": {"Zn271": 1.948, "Ga9": 1.972, "Zn45": 2.165, "In26": 2.238}, "bond_angles_degrees": [91.4, 95.6, 103.5, 115.7, 119.6, 131.0], "iao_charge": -1.02, "iao_charge_in_the_clean_stack": -0.98}], "new_bonds_angstrom": {"In33–O75": 2.37, "Ga34–O135": 2.29, "Zn45–O93": 2.16, "Zn46–O128": 2.03, "Zn48–O265": 1.92, "O67–Zn271": 2.04, "O73–Al181": 2.11, "O76–Zn271": 2.11, "O93–Zn271": 1.95, "O114–Zn271": 2.09, "O135–Zn271": 2.03}, "broken_bonds_angstrom": {"Ga32–O135": 2.88, "Zn46–O114": 3.3, "Zn48–O76": 3.04, "Zn48–O93": 3.86, "Zn54–O265": 2.51}, "largest_move_of_a_host_atom_angstrom": {"within 5 Å": 2.08, "beyond": 0.47}, "included_correction_for_periodic_images_eV": 0.13, "near_atoms_angstrom": {"Zn271": [0.0, 0.0, 0.0], "O93": [0.85, -1.73, -0.31], "O135": [-1.92, -0.09, -0.64], "O67": [-0.7, 0.86, 1.72], "O114": [-0.11, 1.73, -1.17], "O76": [1.87, 0.73, 0.63], "Al181": [-1.41, 0.88, -2.08], "Ga28": [1.64, 2.04, -0.81], "Ga34": [-2.39, 0.08, 1.6], "O121": [-2.05, -1.74, 1.26], "O194": [-0.21, -0.1, -3.02], "In26": [2.94, -0.93, -0.36], "Zn48": [0.29, -0.03, 3.11], "O214": [2.39, 0.55, -2.03], "Ga5": [-2.47, -1.94, -0.64], "Zn45": [0.31, -2.88, 1.44], "In22": [-0.75, 2.97, 1.75], "Ga9": [0.35, -3.22, -1.5], "O247": [0.51, -1.85, 3.05], "O77": [1.01, 3.49, 0.42], "Ga20": [2.78, 1.01, 2.23], "O256": [-4.05, 0.69, 1.07], "O265": [1.78, 0.95, 3.8], "O128": [0.9, -4.26, -0.04], "O80": [4.41, 0.64, -0.41], "O257": [-4.31, -1.59, -0.55], "O65": [-1.57, 4.42, 0.53], "Ga32": [-4.79, 0.2, -0.58], "Zn46": [0.03, 4.96, -0.5], "O92": [-0.38, -5.08, -2.17], "O209": [-5.06, 0.94, -2.29]}}, "higher_forms_without_the_electronic_search": {"r²SCAN": [{"eV_higher": 0.03, "net_spin_moment_mu_B": 0, "new_bonds_angstrom": {"In33–O75": 2.35, "Zn48–O265": 1.91, "Zn49–O88": 2.2, "O67–Zn271": 2.03, "O73–Al181": 2.28, "O76–Zn271": 2.05, "O93–Zn271": 1.89, "O135–Zn271": 1.96}, "broken_bonds_angstrom": {"Ga32–O135": 3.08, "Zn48–O76": 3.06, "Zn48–O93": 3.99, "Zn54–O265": 2.41}}, {"eV_higher": 1.5, "net_spin_moment_mu_B": 0, "new_bonds_angstrom": {"In26–O87": 2.26, "In26–Zn271": 2.74, "O69–Zn271": 2.21, "O93–Zn271": 1.94, "O97–Zn271": 2.06, "Al165–O269": 2.08, "O214–Zn271": 2.02, "O222–Zn271": 2.05}, "broken_bonds_angstrom": {"In26–O214": 2.84, "Al162–O269": 2.73, "Al165–O222": 2.55}}, {"eV_higher": 1.56, "net_spin_moment_mu_B": 0, "new_bonds_angstrom": {"In26–O87": 2.24, "In26–Zn271": 2.74, "O69–Zn271": 2.16, "O93–Zn271": 1.92, "O97–Zn271": 2.14, "O214–Zn271": 2.02, "O222–Zn271": 2.01}, "broken_bonds_angstrom": {"In26–O214": 2.85, "Al165–O222": 2.55}}]}}], "charges_tried_and_not_held": {"HSE06": {"+1": "an electron lay in the stack's own empty states, wholly or in part"}, "r²SCAN": {"+1": "an electron lay in the stack's own empty states, wholly or in part", "0": "an electron lay in the stack's own empty states, wholly or in part"}}, "agreement_of_the_functionals": {"formation_energies_of_one_sign": "1 of 1"}, "run_times": ["r²SCAN relaxation in our DFT code, 12 runs (270 to 271 atoms): 85 to 389 s each on 16 vCPUs (AMD EPYC, Intel Xeon, Intel Xeon 6975P-C).", "search of the defect's forms with the learned potential PET-MAD, 2 runs (271 atoms): 486 to 583 s each on 16 vCPUs (AMD EPYC).", "r²SCAN single point with a search for lower states in our DFT code, 2 runs (270 to 271 atoms): 137 to 204 s each on 16 vCPUs (AMD EPYC, Intel Xeon).", "r²SCAN rough single points on the proposed forms in our DFT code, 5 runs (271 atoms): 116 to 207 s each on 16 vCPUs (AMD EPYC, Intel Xeon, Intel Xeon 6975P-C).", "relaxations with a learned potential, and not DFT, 2 runs (271 atoms): 11 to 17 s each on one shared H100.", "HSE06 relaxation in our DFT code, 2 runs (270 to 540 atoms): 25 to 29 s each on one H200.", "HSE06 single point with a search for lower states in our DFT code (270 atoms): 588 s on 32 vCPUs (AMD EPYC).", "HSE06 relaxation in our DFT code, 2 runs (271 atoms): 383 to 511 s each on 16 vCPUs (AMD EPYC).", "HSE06 relaxation in our DFT code (271 atoms): 818 s on 32 vCPUs (Intel Xeon).", "HSE06 single point with a search for lower states in our DFT code (271 atoms): 37 s on one H100.", "HISS single point with a search for lower states in our DFT code (271 atoms): 59 s on one H100.", "HISS single point with a search for lower states in our DFT code (270 atoms): 559 s on 32 vCPUs (AMD EPYC).", "TASK single point with a search for lower states in our DFT code (271 atoms): 13 s on one H100.", "TASK single point with a search for lower states in our DFT code (270 atoms): 145 s on 16 vCPUs (AMD EPYC).", "r²SCAN relaxation in our DFT code (270 atoms): 13 s on one H100.", "HSE06 relaxation in our DFT code (541 atoms): 55 s on one H100."]}